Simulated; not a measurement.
{"formula": "Rb2LiLaCl6", "space_group": "Fm-3m", "property": "effective masses", "method": {"name": "r²SCAN+rVV10 without spin–orbit coupling or phonons, as the bare bands' conductivity masses, averaged over each edge's carriers at 300 K", "program": "The DFT code and BoltzTraP2 26.3.1"}, "notes": ["The distance to the next band is the least at one k-point, among the states within 0.1 eV of the edge.", "A density-of-states mass gives the effective density of states at 300 K, and can lie under the conductivity mass where a band isn't parabolic.", "Spin–orbit coupling splits a degenerate valence top, and in our tests on nine cubic crystals made the holes' density-of-states mass 1.8 times lighter.", "Values are capped at 50 mₑ. A heavier mass is only rough, and the interpolation's noise can make it far too light.", "The remaining notes are on the crystal's structure and ground state.", "The gap of a halide in r²SCAN+rVV10 is typically 25 to 35% too narrow, by our tests."], "caution": "Some of these results are doubtful; see the notes after them.", "values": {"electron_mass_mₑ": "over 50", "electron_density_of_states_mass_mₑ": 21, "effective_density_of_conduction_states_at_300_K_per_cm3": 2.4e+21, "conduction_bottom_at": "Γ", "distance_to_the_next_conduction_band_eV": 0.08, "hole_mass_mₑ": 2.1, "hole_density_of_states_mass_mₑ": 8.6, "effective_density_of_valence_states_at_300_K_per_cm3": 6.3e+20, "valence_top_at": "Γ", "distance_to_the_next_valence_band_eV": 0.0}, "structure": {"cell": {"a": 10.512}, "sites": [["Rb", "8c", 0.25, 0.25, 0.25], ["Li", "4a", 0, 0, 0], ["La", "4b", 0.5, 0.5, 0.5], ["Cl", "24e", 0.2388, 0, 0]], "relaxed_in": "r²SCAN+rVV10", "starting_structure": "a calculated one from the Alexandria database"}, "ground_state": {"method": "r²SCAN+rVV10", "program": "dft", "energy_above_hull_meV_per_atom": 63, "magnetic_order": "none"}, "notes_on_the_results": {"notes": ["Electrons, whose edge lies at Γ: 140 mₑ in all directions. Their density-of-states mass, with all bands and valleys, is 20.8 mₑ. At the edge's own wavevector, the next band lies 0.14 eV higher. Among the states within 0.1 eV of the edge, that vertical distance falls to about 0.08 eV.", "Three bands meet at the valence top, to within 5 meV."], "on_the_method": {"known_error": "We have no test on bands as narrow as its electrons', whose masses depend strongly on the functional, and whose real carriers often hop as small polarons, while in our tests the holes' masses of nine semiconductors were 13% off HSE06's."}}, "run_times": {"this_property": ["r²SCAN+rVV10 single point with band energies, 3 runs (10 atoms, 3×3×3 k-mesh): from 3 s (bands at 1 k-point) to 16 s (bands at 16 k-points) on 4 vCPUs (Intel Xeon), summing to 25 s.", "r²SCAN+rVV10 single point with band energies, 4 runs (10 atoms, 3×3×3 k-mesh): from 4 s (bands at 84 k-points) to 17 s (bands at 320 k-points) on 16 vCPUs, summing to 51 s.", "BoltzTraP2, band interpolation and Boltzmann transport (10 atoms, 17 bands, 296 irreducible k-points): 17 s on 4 vCPUs (AMD EPYC).", "Together these used 16 vCPU-minutes."]}}